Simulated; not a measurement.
{"title": "Co-reactant's ligand exchange, on α-cristobalite SiO₂(101) with 4.9 single silanols per nm²: first TiCp(NMe₂)₃ binds at O–H and loses NMe₂ as HNMe₂; and in this step H₂O replaces the grafted group's NMe₂ with OH, releasing HNMe₂", "sort": "co-reactant's ligand exchange", "process": "Steps of this sort occur in a co-reactant's half-cycle of atomic layer deposition. These molecules and this surface are one of many combinations that were calculated for comparison, and need not be a working process.", "equation": "O–Ti(C₅H₅)(NMe₂)₂* + H₂O → O–Ti(C₅H₅)(NMe₂)(OH)* + HNMe₂", "notation": "A star marks what is bound to the surface. The atoms before a grafted atom count the surface's hydrogens that its ligands have taken, and it may be bonded to more. Cp is cyclopentadienyl and NMe₂ is dimethylamido.", "surface": "α-cristobalite SiO₂(101) with 4.9 single silanols per nm², carrying the product of O–H* + TiCp(NMe₂)₃ → O–Ti(C₅H₅)(NMe₂)₂* + HNMe₂. Its Ti atom is bonded to one O of the face's own", "molecules": ["TiCp(NMe₂)₃, (cyclopentadienyl)tris(dimethylamido)titanium", "H₂O, water", "HNMe₂, dimethylamine"], "series": [{"series": "on several surfaces: first TiCp(NMe₂)₃ binds at X–H and loses NMe₂ as HNMe₂; and in this step H₂O replaces the grafted group's NMe₂ with OH, releasing HNMe₂", "what_changes": "the surface", "here": "α-cristobalite SiO₂(101) with 4.9 single silanols per nm²"}, {"series": "on α-cristobalite SiO₂(101) with 4.9 single silanols per nm²: first M(C₅H₅)(NMe₂)₃ binds at O–H and loses NMe₂ as HNMe₂; and in this step H₂O replaces the grafted group's NMe₂ with OH, releasing HNMe₂", "what_changes": "the central atom M", "here": "Ti"}, {"series": "on α-cristobalite SiO₂(101) with 4.9 single silanols per nm²: first Ti(C₅H₅)L₃ binds at O–H and loses L as HL; and in this step H₂O replaces the grafted group's L with OH, releasing HL", "what_changes": "the ligand L", "here": "NMe₂"}, {"series": "on α-cristobalite SiO₂(101) with 4.9 single silanols per nm²: first a precursor of Ti binds at O–H and loses NMe₂ as HNMe₂; and in this step H₂O replaces the grafted group's NMe₂ with OH, releasing HNMe₂", "what_changes": "the rest of the precursor", "here": "TiCp(NMe₂)₃"}, {"series": "on α-cristobalite SiO₂(101) with 4.9 single silanols per nm²: first TiCp(NMe₂)₃ binds at O–H and loses NMe₂ as HNMe₂; and in this step H₂O replaces the grafted group's L with OH, releasing HL", "what_changes": "which ligand L reacts", "here": "NMe₂"}, {"series": "on α-cristobalite SiO₂(101) with 4.9 single silanols per nm²: first TiCp(NMe₂)₃ binds at O–H and loses NMe₂ as HNMe₂; and in this step HY replaces the grafted group's NMe₂ with Y, releasing HNMe₂", "what_changes": "the molecule HY", "here": "H₂O"}, {"series": "on α-cristobalite SiO₂(101) with 4.9 single silanols per nm²: first TiCp(NMe₂)₃ binds at O–H and loses NMe₂ as HNMe₂; and in this step H₂O replaces the grafted group's NMe₂ with OH, releasing HNMe₂, with or without a helper, whose own adsorption counts in energies from the gas", "what_changes": "the helping molecule", "here": "none"}], "method": {"slab": "The slab was cut from the bulk crystal, with two sheets of tetrahedra. Its lowest layers are held at the bulk's places, and their cut bonds are capped with H. Its top was annealed with the learned potential PET-MAD-S 1.6, and r²SCAN+rVV10 then chose among several forms. The cell has r²SCAN+rVV10's own lattice constants. For this record DFT relaxed all but the 40 held atoms of the slab's 140 (TiSi₃₂C₉H₃₂N₂O₆₄), in a periodic cell of 12.86 by 12.86 Å at 99° (1.63 nm²) that is 25 Å high. Any DFT that went into making the slab beforehand, as for its lattice constants, was done in our DFT code, another plane-wave PAW code.", "dft": "Plane-wave PAW DFT in VASP 6.6.1, with a cutoff of 500 eV, the Γ point alone, Gaussian smearing of 0.01 eV and a dipole correction. Each gas is one molecule in a box, at the same cutoff. The PAW datasets are VASP's C_GW_new, H_GW, N_GW_new, O_GW_new, Si and Ti_sv_GW, whose projectors are applied in real space on slabs. Structures were converged on r²SCAN+rVV10's own forces, to 0.03 eV/Å unless a doubt says otherwise, by our optimiser, in which a learned potential only chooses the next point. Each energy is then a single point from a fresh start, with its total moment held at a whole number. Where a closed shell on a slab had orbitals that polarise easily, or a narrow gap, a start with opposed moments was tried too, and a triplet if that won, if the gap was narrow or, in r²SCAN+rVV10, if one atom had filled and empty levels close together. A molecule with a small gap was tried at other total moments. Other methods began from r²SCAN+rVV10's moments, and on a slab kept an open shell's total. The lowest state is given, and that search can miss a lower one. The values in HSE06-D3(BJ), rev-vdW-DF2 and RPBE are such single points on r²SCAN+rVV10's structures, and not those methods' own minima or saddles. RPBE has no dispersion term, so can put a state that dispersion binds, as it does a large adsorbed molecule, far too high. Short launches in RPBE start each run, seed its spins, and print the charges of r²SCAN+rVV10's orbitals, which they then hold still. Their energies and forces, of which VASP can warn, aren't used.", "search": "Paths were searched with the potential PET-MAD (PET-MAD-S 1.6, learned from r²SCAN without spin), with D3(BJ) added. From 6 choices of reacting atoms it relaxed 218 poses with the bonds half made, tried to climb from 32 of them to saddles, and drove the bonds from 20 other starts, and found 44 paths, repeats included. The choices were of these sorts: at the grafted Ti, with the molecule's hydrogen going straight to the NMe₂; at the grafted Ti, with the molecule's proton passed on by an OH bonded to one Si. A second learned potential made 152 further searches for saddles and relaxed 200 poses of the adsorbed gas. 8 of the lowest paths were then tried in DFT. The record gives one that runs downhill from the gas if there is one, and otherwise the lowest, preferring those without side reactions. Each saddle has a negative curvature in DFT, and was followed down on both sides. A lower path, or another reaction altogether, may exist. Any barrier between the gas and the path's start wasn't searched for in DFT.", "clusters": "A value “on a cluster” is the slab's in HSE06-D3(BJ), plus the named method's less HSE06-D3(BJ)'s on C7H20N2O3SiTi, which is cut from each structure around the reacting atoms, with H on its 6 cut bonds. A gas is its own cluster. Those runs are PySCF's, all-electron and scalar-relativistic (X2C), with density fitting and no counterpoise correction. The functionals are in x2c-TZVPPall with added diffuse functions, and the VV10 and rVV10 terms are evaluated on densities that were converged without them. Whatever the cluster leaves out, such as most of a molecule's binding by dispersion, stays the hybrid's. As a test of the cut, the change from r²SCAN+rVV10 to HSE06-D3(BJ) in the reaction energy differs by 0.01 eV between cluster and slab, or 2% of that value. In six other cases, ωB97M-V's values on a cluster lay a mean 0.07 eV (6%) from its values on the whole slab in our DFT code, mostly binding more, and 0.19 eV (25%) for one adsorption.", "zero_point_terms": "They are harmonic, from the vibrations of 16 atoms at and around the reacting bonds, with all the others held. Each is for r²SCAN+rVV10's own states, and needn't suit a method whose value is between others. DFT's are from central differences of 0.03 Å, which soften the turning of an X–H, so that a free H₂'s or HF's reads up to about 200i cm⁻¹. "}, "known_errors": ["This sort of step missed our check against measurements. Against 4 measured apparent activation energies, of silanes with silica's OH and of water with Al–CH₃, with zero-point terms added, r²SCAN+rVV10 was off by 0.27 eV on average (31% of their mean size), and too low in 2. On the same structures the error was 0.26 eV (30%) in HSE06-D3(BJ), 0.28 eV (33%) in rev-vdW-DF2, 0.48 eV (56%) in RPBE. Of 5 differences over 0.3 eV between those cases, r²SCAN+rVV10 had the right sign in 3, and was off by 0.45 eV (55%) on average. One reference was measured in supercritical CO₂, and one is our slope through two measured rates. No barrier of a metal precursor, or on a nitride, was checked. As a rough test of energies, one molecule's ligand exchanges in r²SCAN+rVV10 released this share of a whole cycle's measured heat, which includes the film's condensation: 72% for Al₂O₃. These checks, and any counts of repeated searches, are from calculations in our DFT code, another code. On our DFT code's structures for 81 cases, VASP's barriers and energies differed from that code's by a mean 0.016 eV in r²SCAN+rVV10 (1.4% of their mean size), by 0.009 eV or less in HSE06-D3(BJ) and RPBE (under 1%), and by 0.031 eV in rev-vdW-DF2 (3%). In the 38 quickest of 64 cases that were repeated whole, r²SCAN+rVV10's values differed by a median 0.013 eV (1%). But three of those searches ended with another path or site, and had values up to fourfold, or 1.5 eV, apart.", "In 97 random steps of this kind, searched with one potential, a second search with twice the tries found a path more than 0.1 eV lower, or one with no barrier, in 16, where barriers averaged 0.9 eV. Three slower ones hadn't ended, and neither search can find a mechanism that wasn't among its routes.", "In our DFT code, a finer k-mesh moved barriers and reaction energies by under 0.01 eV on average (under 1%), and by 0.17 eV at most.", "Energies are electronic ones, extrapolated to no smearing, with no zero-point, thermal or entropy terms and no spin–orbit coupling. They hold for this slab and coverage, and the slab's size wasn't varied for this case."], "doubts": ["Some of these results are doubtful; see the notes after them."], "reacting_bonds": {"site_and_mechanism": "at the grafted Ti, with the molecule's proton passed on by an OH bonded to one Si", "bonds_to_form": ["Ti112–O141", "H142–O105", "H102–N133"], "bonds_to_break": ["O141–H142", "O105–H102"], "bonds_free_to_break_or_stay": ["Ti112–N133"]}, "outcome": "One saddle was found on the path.", "values": [{"quantity": "barrier", "definition": "The energy of the saddle less that of the adsorbed complex. The path itself starts 0.81 eV above the latter, and no barrier between those two was calculated.", "eV": null}, {"quantity": "saddle's energy from the gas", "definition": "The energy of the saddle less that of the reactants apart. It's negative where the saddle lies below the gas's level.", "eV": null}, {"quantity": "reverse barrier", "definition": "The energy of the saddle less that of the path's end.", "eV": null}, {"quantity": "adsorption energy", "definition": "The energy of the adsorbed complex less that of the reactants apart. It's negative where the gas binds, before it reacts. Only places near the reacting sites were searched.", "eV": {"r²SCAN+rVV10": -0.8, "HSE06-D3(BJ)": -0.77, "rev-vdW-DF2": -0.72, "RPBE": -0.33, "ωB97M-V on a cluster": -0.76}, "agreement": "The slab's 3 methods with dispersion agree on the sign, and span 0.08 eV, or 10% of r²SCAN+rVV10's value. RPBE, without dispersion, has the same sign as r²SCAN+rVV10.", "zero_point_term_to_add_eV": {"r²SCAN+rVV10": 0.11}}, {"quantity": "reaction energy", "definition": "The energy of the products apart less that of the reactants apart. It's negative where the step releases energy. The surface after was relaxed from this path's end, and may not be in its lowest form.", "eV": {"r²SCAN+rVV10": -0.56, "HSE06-D3(BJ)": -0.57, "rev-vdW-DF2": -0.52, "RPBE": -1.01, "ωB97M-V on a cluster": -0.55}, "agreement": "The slab's 3 methods with dispersion agree on the sign, and span 0.05 eV, or 9% of r²SCAN+rVV10's value. RPBE, without dispersion, has the same sign as r²SCAN+rVV10.", "zero_point_term_to_add_eV": {"r²SCAN+rVV10": 0.07}}, {"quantity": "reaction energy before anything leaves", "definition": "The energy of the path's end less that of the reactants apart.", "eV": {"r²SCAN+rVV10": -0.55, "HSE06-D3(BJ)": -0.42, "rev-vdW-DF2": -0.41, "RPBE": -0.05, "ωB97M-V on a cluster": -0.45}, "agreement": "The slab's 3 methods with dispersion agree on the sign, and span 0.14 eV, or 25% of r²SCAN+rVV10's value. RPBE, without dispersion, has the same sign as r²SCAN+rVV10.", "zero_point_term_to_add_eV": {"r²SCAN+rVV10": 0.14}}, {"quantity": "desorption energy of what leaves", "definition": "The energy of the products apart less that of the path's end. It includes the surface's relaxation afterwards, and no barrier to it was searched for.", "eV": {"r²SCAN+rVV10": -0.01, "HSE06-D3(BJ)": -0.14, "rev-vdW-DF2": -0.11, "RPBE": -0.95, "ωB97M-V on a cluster": -0.1}, "agreement": "The slab's 3 methods with dispersion agree on the sign, and span 0.13 eV.", "zero_point_term_to_add_eV": {"r²SCAN+rVV10": -0.07}}], "notes": ["A separate search over sites and conformers found no product of this equation alone that lies more than 0.05 eV below this path's.", "No rate is given, since the barrier or the vibrations that were calculated don't support one.", "HSE06-D3(BJ)'s exact exchange is on VASP's coarser grid (PRECFOCK = Fast). "], "states": {"about": "All of these are r²SCAN+rVV10's, unless a key names another method. An atom's number is its place in the cell, and a bonded neighbour is any atom within about 1.3 times the sum of the covalent radii, which at a saddle can be a mere contact. Energies count from the surface before the step, with any arriving gas far away. An imaginary wavenumber is from DFT's curvature along a direction that the optimiser's model gave, so its size is roughly a lower limit. Stiff vibrations are the harmonic ones above 1300 cm⁻¹, of the atoms around the reacting bonds alone. A slab's gap and edges are those of the whole thin slab at its k-points, surface states and underside included, so they aren't the material's own. Where a molecule has no bound empty level, its LUMO is a state of its box. The dipole is the whole cell's, and is positive where its positive end is on top. Bader's charges are from VASP's smooth valence density, in basins that critic2 found, and in tests lay up to 0.23 e from those of our DFT code (about 6% of Si's, and 10% of H's). Bader's charges are left out where their basins were doubtful, and on a slab with covalent bonds between like atoms, where their signs can mislead. Hirshfeld's are on another scale, and are usually several times smaller. ", "in_order": [{"state": "the surface before the step", "is": "a minimum", "lengths_Å": {"H102–N133": 4.72, "O105–H102": 0.97, "Ti112–N133": 2.0}, "bonded_neighbours_Å": {"H102": "O105 0.97", "O105": "H102 0.97, Si81 1.62", "Ti112": "O98 1.87, N124 1.89, N133 2.00, C116 2.36, C117 2.37, C113 2.38, C115 2.38, C114 2.40", "N133": "C132 1.46, C134 1.46, Ti112 2.00"}, "hirshfeld_charges_e": {"H102": 0.15, "O105": -0.27, "N133": -0.23}, "gap_eV": {"r²SCAN+rVV10": 3.26, "HSE06-D3(BJ)": 4.35}, "band_edges_from_the_vacuum_eV": {"r²SCAN+rVV10": {"highest_filled": -5.41, "lowest_empty": -2.15}, "HSE06-D3(BJ)": {"highest_filled": -5.98, "lowest_empty": -1.63}}, "dipole_e_Å": 0.49}, {"state": "the arriving gas", "is": "a molecule of H₂O", "lengths_Å": {"O141–H142": 0.96}, "stiff_vibrations_per_cm": [1629, 3778, 3882], "bonded_neighbours_Å": {"O141": "H142 0.96, H143 0.96", "H142": "O141 0.96"}, "bader_charges_e": {"O141": -1.25, "H142": 0.62}, "hirshfeld_charges_e": {"O141": -0.31, "H142": 0.15}, "homo_lumo_gap_eV": {"r²SCAN+rVV10": 7.19, "HSE06-D3(BJ)": 7.95}}, {"state": "the adsorbed complex", "is": "a minimum off the path, the lowest that was found with the gas whole, which may lie at another site", "energy_eV": -0.8, "lengths_Å": {"O141–H142": 0.96, "H143–O106": 1.65, "O141–H104": 1.76}, "bonded_neighbours_Å": {"H104": "O100 0.98", "O106": "H109 1.03, Si82 1.62", "O141": "H142 0.96, H143 1.00", "H142": "O141 0.96", "H143": "O141 1.00"}, "hirshfeld_charges_e": {"H104": 0.12, "O106": -0.26, "O141": -0.2, "H142": 0.18, "H143": 0.12}, "gap_eV": {"r²SCAN+rVV10": 3.3, "HSE06-D3(BJ)": 4.38}, "dipole_e_Å": 0.75}, {"state": "the path's start", "is": "a minimum", "energy_eV": 0.02, "lengths_Å": {"Ti112–O141": 2.3, "H142–O105": 1.68, "H102–N133": 1.64, "O141–H142": 0.98, "O105–H102": 1.02, "Ti112–N133": 2.03}}, {"state": "the saddle", "is": "a saddle", "energy_eV": 0.03, "lengths_Å": {"Ti112–O141": 2.24, "H142–O105": 1.6, "H102–N133": 1.42, "O141–H142": 0.99, "O105–H102": 1.11, "Ti112–N133": 2.09}, "angles_deg": {"H142–O141–Ti112": 114, "N133–Ti112–O141": 76, "O141–H142–O105": 152, "H102–O105–H142": 76, "O105–H102–N133": 171, "Ti112–N133–H102": 101}, "imaginary_wavenumber_per_cm": 332, "bonded_neighbours_Å": {"H102": "O105 1.11", "O105": "H102 1.11, Si81 1.60", "Ti112": "O98 1.86, O141 2.24, N124 2.00, N133 2.09, C113 2.38, C117 2.40, C114 2.42, C116 2.46, C115 2.47", "N133": "C132 1.47, C134 1.47, Ti112 2.09", "O141": "H143 0.97, H142 0.99, Ti112 2.24", "H142": "O141 0.99"}, "hirshfeld_charges_e": {"H102": 0.08, "O105": -0.29, "N133": -0.21, "O141": -0.27, "H142": 0.11}, "gap_eV": {"r²SCAN+rVV10": 2.27, "HSE06-D3(BJ)": 3.4}, "dipole_e_Å": 0.53}, {"state": "the path's end", "is": "a minimum", "energy_eV": -0.55, "lengths_Å": {"Ti112–O141": 1.96, "H142–O105": 1.0, "H102–N133": 1.02, "O141–H142": 1.55, "O105–H102": 3.32, "Ti112–N133": 2.5}, "bonded_neighbours_Å": {"H102": "N133 1.02", "O105": "H142 1.00, Si81 1.59", "Ti112": "O98 1.87, O141 1.96, N124 1.98, N133 2.50, C113 2.37, C117 2.38, C114 2.39, C116 2.42, C115 2.42", "N133": "H102 1.02, C134 1.46, C132 1.47, Ti112 2.50", "O141": "H143 0.97, Ti112 1.96", "H142": "O105 1.00"}, "hirshfeld_charges_e": {"H102": 0.09, "O105": -0.32, "N133": -0.13, "O141": -0.35, "H142": 0.09}, "gap_eV": {"r²SCAN+rVV10": 2.41, "HSE06-D3(BJ)": 3.52}, "dipole_e_Å": 0.75}, {"state": "the surface after the step", "is": "a minimum", "lengths_Å": {"Ti112–O141": 1.83, "H142–O105": 0.98, "O141–H142": 1.68}, "stiff_vibrations_per_cm": [3310, 3613], "bonded_neighbours_Å": {"O105": "H142 0.98, Si81 1.60", "Ti112": "O141 1.83, O98 1.88, N124 1.90, C114 2.37, C113 2.37, C115 2.38, C117 2.42, C116 2.43", "O141": "H143 0.97, Ti112 1.83", "H142": "O105 0.98"}, "hirshfeld_charges_e": {"O105": -0.31, "O141": -0.34, "H142": 0.1}, "gap_eV": {"r²SCAN+rVV10": 2.97, "HSE06-D3(BJ)": 4.07}, "band_edges_from_the_vacuum_eV": {"r²SCAN+rVV10": {"highest_filled": -5.44, "lowest_empty": -2.47}, "HSE06-D3(BJ)": {"highest_filled": -5.98, "lowest_empty": -1.91}}, "dipole_e_Å": 0.41}, {"state": "the leaving gas", "is": "a molecule of C₂H₇N", "lengths_Å": {"H102–N133": 1.01}, "bonded_neighbours_Å": {"H102": "N133 1.01", "N133": "H102 1.01, C134 1.45, C132 1.45"}, "bader_charges_e": {"H102": 0.4, "N133": -1.14}, "hirshfeld_charges_e": {"H102": 0.1, "N133": -0.17}, "homo_lumo_gap_eV": {"r²SCAN+rVV10": 5.13, "HSE06-D3(BJ)": 5.61}}]}, "structures": {"about": "Positions in Å of the reacting groups and the atoms that hold them, with the vacuum along +z. The slab is periodic in its plane, so two bonded atoms may be printed a cell apart. The minima and saddles are r²SCAN+rVV10's.", "the path's start": "Si81 5.12 12.38 12.80; H102 4.34 11.94 14.96; O105 5.02 11.68 14.24; Ti112 1.78 11.07 15.78; C132 3.62 13.56 16.33; N133 3.44 12.10 16.32; C134 4.41 11.52 17.25; H135 2.91 14.05 15.68; H136 4.64 13.81 15.98; H137 3.53 13.98 17.34; H138 4.20 11.84 18.28; H139 4.38 10.43 17.20; H140 5.43 11.84 17.00; O141 3.47 9.76 14.95; H142 4.19 10.25 14.49; H143 3.66 8.83 14.79", "the saddle": "Si81 5.13 12.38 12.82; H102 4.31 11.95 15.07; O105 5.02 11.69 14.26; Ti112 1.81 11.05 15.75; C132 3.67 13.59 16.27; N133 3.53 12.13 16.24; C134 4.45 11.57 17.24; H135 2.98 14.06 15.57; H136 4.69 13.86 15.97; H137 3.50 14.01 17.27; H138 4.17 11.86 18.26; H139 4.46 10.48 17.18; H140 5.47 11.92 17.06; O141 3.50 9.81 14.93; H142 4.21 10.33 14.48; H143 3.69 8.88 14.74", "the path's end": "Si81 5.16 12.32 12.86; H102 3.74 10.43 17.07; O105 5.11 11.75 14.35; Ti112 1.52 10.47 15.76; C132 3.64 12.42 17.39; N133 3.12 11.06 17.59; C134 3.16 10.68 19.00; H135 3.79 12.61 16.33; H136 4.61 12.56 17.89; H137 2.93 13.15 17.79; H138 2.51 11.33 19.59; H139 2.81 9.65 19.12; H140 4.17 10.76 19.41; O141 3.37 10.11 15.24; H142 4.39 11.11 14.65; H143 3.57 9.31 14.73"}, "notes_on_the_results": {"doubts": ["The path's start lies 0.81 eV above the adsorbed complex. No path up to it was converged, so a higher saddle may lie there. Or a much easier way may start from that complex.", "Another proposed path, which might be lower, came to nothing in DFT. Its hardest step came after the ligand was freed."]}, "run_times": ["search for the lowest product with the learned potential PET-MAD and D3(BJ), 2 runs (143 to 150 atoms): 1,129 to 1,176 s each on 16 vCPUs (AMD EPYC).", "first guesses at the step's saddles with the learned potential PET-MAD and D3(BJ), 2 runs (143 to 150 atoms): 886 to 986 s each on 16 vCPUs (AMD EPYC).", "relaxations with a learned potential, and not DFT, 3 runs (133 to 143 atoms): 33 to 52 s each on one shared H100.", "checks of the proposed structures with the learned potential PET-MAD and D3(BJ), 3 runs (143 to 150 atoms): 137 to 1,506 s each on 8 vCPUs (AMD EPYC).", "search for the step's paths with the learned potential PET-MAD and D3(BJ) (143 atoms): 9,693 s on 16 vCPUs (AMD EPYC).", "searches for saddles and their ends with a learned potential, and not DFT, 3 runs (143 atoms): 18 to 291 s each on one shared H100.", "single points of a molecule or a capped cluster in HSE06-D3(BJ), ωB97M-V, r²SCAN+rVV10, in a triple-zeta basis, in PySCF, 5 runs (24 to 34 atoms): 207 to 568 s each on 16 vCPUs (AMD EPYC, Intel Xeon).", "single points of a molecule or a capped cluster in HSE06-D3(BJ), ωB97M-V, r²SCAN+rVV10, in a triple-zeta basis, in PySCF, 2 runs (3 to 10 atoms): 15 to 40 s each on 8 vCPUs (AMD EPYC)."]}